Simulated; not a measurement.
{"formula": "RbIrIO6", "space_group": "P312", "property": "a calculation that gave no result", "of": {"calculation": "magnetocrystalline anisotropy", "settings": {"functional": "r2SCAN", "self-consistent": false}}, "method": {"name": "magnetocrystalline anisotropy, for the crystal as relaxed in r²SCAN", "program": "dft"}, "notes": ["The remaining notes are on the crystal's structure and ground state.", "The magnetic orders were compared without spin–orbit coupling, which is strong on Ir, and can change which is lowest.", "r²SCAN can choose the wrong magnetic order, or give one to a crystal that really has none."], "caution": "The crystal's structure or ground state is in some doubt; see the notes after the results.", "structure": {"cell": {"a": 5.224, "c": 6.368}, "sites": [["Rb", "1a", 0, 0, 0], ["Ir", "1d", "1/3", "2/3", 0.5], ["I", "1f", "2/3", "1/3", 0.5], ["O", "6l", 0.3793, 0.0085, 0.6687]], "relaxed_in": "r²SCAN", "starting_structure": "a calculated one, made by putting other elements into a structure from the Materials Project or the Crystallography Open Database and relaxing it with the learned potential PET-OMat"}, "ground_state": {"method": "r²SCAN", "program": "dft", "energy_above_hull_meV_per_atom": 62, "magnetic_order": "ferromagnetic", "kind_of_order_is_decided_in_this_method": false}, "notes_on_the_results": {"notes": ["The anisotropy is not settled, since second variation couldn't be solved, and self-consistent runs alone aren't made for an order of so low a symmetry. The finest k-mesh has 90 points, with a smearing of 0.05 eV.", "The remaining notes are on the crystal's structure and ground state.", "The magnetic order is undecided, since the lowest states are too close to rank with confidence.", "A distortion to a lower symmetry strains the crystal by up to 1.8% and shifts atoms by up to 0.06 Å, which is averaged out in the structure that is given.", "Without a U, the gap in r²SCAN of a compound with moments on an open d shell can be several times too narrow."]}, "run_times": {"this_calculation": ["r²SCAN single point with force-theorem magnetic anisotropy, stopped by an error (9 atoms, 90 k-points, spin-polarised): 20 s on 16 vCPUs (AMD EPYC).", "r²SCAN single point (9 atoms, 90 k-points, spin-polarised): 48 s on 4 vCPUs (Intel Xeon).", "pymatgen, Ewald sums of magnetic dipoles: 1 s on 4 vCPUs (AMD EPYC).", "Together these used 8.6 vCPU-minutes."]}}